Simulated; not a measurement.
{"formula": "SrAu2O4", "space_group": "I4_1/a", "property": "point defect", "of": {"defect": "Sr vacancy"}, "method": {"name": "r²SCAN supercell at one k-point, searched from several starting structures in PBEsol, corrected for its size, and set against HSE06's band edges", "program": "VASP 6.6.1, with our DFT code for the band edges and the permittivity, and pydefect 0.10.1 for the correction", "known_error": "This sort of defect wasn't checked systematically, but donors' levels deeper than 0.1 eV were 0.4 eV from measured ones on average, and anion vacancies' 0.6 eV, and localised holes were up to 0.8 eV too deep; formation energies were 0.5 eV off for Schottky and Frenkel pairs, nearly all in halides, and a like calculation of neutral oxygen vacancies was 0.8 eV off."}, "notes": ["Charges from +4 to −2 were calculated, in a supercell of 70 atoms whose images lie 10.2 Å apart. There, at one mean-value k-point, away from Γ, VASP relaxed 51 defect structures with PBEsol, and then, with r²SCAN, the best at each charge that the defect held. A relaxation stops, often at its first step in the second functional, once it is predicted to gain under 4 meV more in the first or 8 meV in the second, and that gain is counted. One that runs out of steps may have up to 50 meV left. The size correction (after Kumagai and Oba) uses a static permittivity of 8.9 to 10.8 by axis.", "At a charge of 0 or above, the vacancy's holes can bond the anions around it in many ways. So further starting structures brought those anions together, or moved one towards the empty site. The most promising new structures, if any, were also relaxed in r²SCAN, and count where it finds them clearly lower. A still lower one isn't ruled out.", "The remaining notes are on the crystal's structure and ground state.", "In our tests on compounds of Rh, Ir, Pd, Pt or Au with oxygen or a halogen, the gap in r²SCAN was typically 30 to 50% narrower than HSE06's, which may itself be too wide.", "With spin–orbit coupling a gap in r²SCAN is usually too narrow, so it needn't be nearer the real one than the gap without."], "caution": "Some of these results are doubtful; see the notes after them.", "values": {"host_band_gap_eV": 3.25, "stable_charges": [0, -1, -2], "further_charges_may_be_stable": true, "transition_levels": [{"charges": "0/-1", "above_valence_band_eV": null, "below_conduction_band_eV": null}, {"charges": "-1/-2", "above_valence_band_eV": null, "below_conduction_band_eV": null}], "formation_energy_with_fermi_level_at_valence_band_top_eV": {"0": null, "-1": null, "-2": 7.82}, "formation_energy_with_fermi_level_in_mid_gap_eV": 4.57, "growth_for_these_energies": {"chemical_potentials_from_elements_at_0_K_eV": {"Sr": -5.19}, "in_equilibrium_with": ["elemental Au", "solid Sr₅Au₂O₈ from the Materials Project"]}, "unpaired_electrons": {"-1": 1, "-2": 0}}, "structure": {"origin_choice": 2, "cell": {"a": 6.213, "c": 10.188}, "sites": [["Sr", "4a", 0, 0.25, 0.125], ["Au", "8d", 0, 0, 0.5], ["O", "16f", 0.151, 0.4692, 0.3268]], "relaxed_in": "r²SCAN", "starting_structure": "a measured one from the Crystallography Open Database"}, "ground_state": {"method": "r²SCAN", "program": "our DFT code", "energy_above_hull_meV_per_atom": 0, "magnetic_order": "none"}, "notes_on_the_results": {"notes": ["Aligned by the mean electrostatic potential, HSE06's valence-band top lies 0.92 eV below r²SCAN's, and its conduction-band bottom 0.43 eV above r²SCAN's, whose gap is 1.90 eV with the supercell's settings. These values leave out spin–orbit coupling, which narrows the ground state's gap by 0.11 eV. Unless it is said below, a deep level stays put while those edges move, so its depth changes by that edge's shift.", "The level (0/−1) isn't given: a further hole may well be held like the one before it, but this method can't show how deeply. At the level (−1/−2) the hole is localised on and around one O (one with 2 Au and 1 Sr neighbours). Its energy is taken from the orbital that it empties, in the distorted cell with that orbital filled, since r²SCAN would spread it out, and moves with the valence-band top from r²SCAN to HSE06. In our tests holes that spread this far over their neighbours came out 0.2 to 0.3 eV too deep in a cell of the usual size. It isn't known whether the defect can turn positive. It isn't clear whether one of its orbitals shifts with a band edge from r²SCAN to HSE06, which leaves its level (−1/−2) unsettled.", "At a charge of −2, its 8 nearest O (at first 2.61 to 2.64 Å away) move about 0.15 Å outwards. At a charge of −1 the defect has the localised hole. 30% of its orbital is on one O, with 30% in all on two Au and 8% on another O nearby. The first O's 2 bonds to Au, of 1.99 Å, shorten by 0.02 Å, and its bond to Sr, of 2.53 Å, lengthens by 0.10 Å.", "By these energies the crystal can't form from O₂ at 1000 K and 1 bar (−1.10 eV for O), so the growth that needs the least of that gas is taken, whether or not it is the best.", "At a charge of −1 the defect can capture an electron from the conduction-band bottom, which frees 2.25 eV. Its luminescence isn't settled, since its level (−1/−2) turns on whether one of its orbitals moves with a band edge, which is in doubt, so these numbers are only for information. The atoms then move, by 1.6 amu^½ Å in mass-weighted distance, and give 0.21 eV to phonons, so the emission peaks at 2.04 eV. Of that relaxation, 0.11 eV is the correction for the cell's size, mostly for the ions' polarisation beyond it. The motion and its forces are only those within the cell. By the forces that set off that motion, the phonons' mean energy is 58 meV, and so the Huang–Rhys factor is 3.7. That makes the band 0.26 eV wide at half its height in the cold, and 0.29 eV at 300 K. The two states' parabolas cross 4.8 eV up, which is the classical barrier to capture without light. Any error in HSE06's gap passes into these energies.", "These further numbers aren't settled. States at a charge of +3 and 0 aren't counted, since this method can't put a further, loosely held hole on the same footing as the trapped first one. If they are counted, then by r²SCAN's own states, at +4, +3, +2, +1, 0, −1 and −2, without the trapped one, (+3/0) lies 0.09 eV above the valence-band top, and (0/−1) lies 0.31 eV above the valence-band top. A carrier in a wide orbital is counted from its band edge there, and moves with it from r²SCAN to HSE06. The energy of so spread a hole depends on the cell. At its one k-point, the perfect crystal's highest filled level lies 0.03 eV below the valence-band top.", "With the Fermi level at the valence-band top, Au on Sr's site and a distant vacancy of Au together cost 0.7 eV less, so there this vacancy may turn into such a pair. Whether the perfect crystal traps a hole as deeply isn't known.", "These numbers aren't settled, and are only for information. With the Fermi level at the valence-band top, the formation energy came out at 6.57 eV or less at a charge of 0 and 6.82 eV at −1. A bound isn't a run's energy, but that of the next charge with a weakly bound carrier added. Counted from the valence-band top, the runs put the level (−1/−2) at 1.00 eV.", "HSE06 often makes so wide a gap too narrow, by a few tenths of an eV or, in the widest, by over 2 eV, so levels may lie further from one edge or both than is given, and one just inside the true gap may be missed. The edges' error also passes into the formation energies of charged states, and of those with a shallow or localised carrier."]}, "run_times": {"this_property": ["Our DFT code, r²SCAN single point (14 atoms, 4×4×4 k-mesh): 8 s on 4 vCPUs (AMD EPYC).", "Our DFT code, HSE06 single point with band energies (14 atoms, 4×4×4 k-mesh, bands at 2 k-points): 44 s on 16 vCPUs (AMD EPYC).", "Our DFT code, r²SCAN single point with band energies (14 atoms, 5×5×5 k-mesh, bands at 4 k-points): 10 s on 4 vCPUs (AMD EPYC).", "Our DFT code, r²SCAN DFPT Γ-point phonons, permittivity and Born charges with their ground state (14 atoms, 75 k-points, further k-points of its own for the field's response): 20 s on 16 vCPUs (AMD EPYC).", "pydefect, finite-size charge corrections, 54 runs: 2 to 4 s each on 4 vCPUs, summing to 2.0 min.", "Its runs, timed or not, include those on the perfect crystal, and any on an element, but not those behind its hull of competing phases."]}}